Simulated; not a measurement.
{"material": "amorphous Ti₀.₈Si₀.₂O₂ on monolayer MoS₂", "family": "amorphous insulators on monolayer channels", "design": {"channel": "MoS2", "host": "Ti", "guest": "Si", "share": 0.2, "nitrogen": 0}, "what": "one periodic stack of amorphous Ti₀.₈Si₀.₂O₂ and monolayer MoS₂, with two interfaces", "formula": "Mo12Ti32H8O84S24Si8", "method": "A stack is periodic, with one perfect trigonal prismatic sheet of 12 formula units between the two faces of a film of the insulator. The film was melted and quenched alone by the learned potential PET-MAD, with every mass set to 25 u, and four hydrogens on each face, which extra anions balance (two H₂O in an oxide). Restraints kept it within 21 Å, the anions apart, and each hydrogen on an anion near its face. That potential, with D3's dispersion, laid the sheet on the film and set the stack's height. Then r²SCAN+rVV10 relaxed its atoms for up to about eight steps at Γ, and r²SCAN at one other k-point lined up the sheet and the film's middle by the potentials at their atoms. The insulator's edges are medians over 6 cells of the glass alone, which PET-MAD quenched and r²SCAN relaxed. They are from PBE0 with 1/ε∞ of exact exchange, in one snapshot of PET-MAD's zero-point and 300 K vibrations. The sheet is cut from the 2H crystal, as r²SCAN+rVV10 relaxes that. Its edges are the free sheet's in HSE06, each moved as spin–orbit coupling moves r²SCAN's. The code is our DFT code, but for the crystal, the spin–orbit shifts and the glass's ε∞, which are VASP's.", "check_against_measurements": {"summary": "This method failed its check, against 20 barriers for holes by photoemission on MoS₂ and WS₂ of one or more layers. A change of insulator was 1.31 eV off (root mean square), where 0.5 was allowed and predicting no change gives 1.28. The values were 1.0 eV off, and the worst, one each of TiO₂ and ZnO, 2.5 eV. Three changes of channel on silica were 0.95 eV off, against 0.57. Six conduction edges by internal photoemission were from 0.4 eV too low to 1.4 eV too high. These figures are from before hydrogen was tethered to the anions in the melt. The channel's gap, which the barrier for electrons subtracts, is unchecked, as are the density, the permittivity and the bonds.", "properties": {}}, "caveats": ["The barriers rest on the dipoles of the film's faces, which the potential and the assumed amount of hydrogen set, and the standard errors leave that out. The potential feels no long-range field, and nothing keeps a film unpolarised. So a stack's barriers are for the film's middle, between faces whose own can differ by 2 eV. An insulator that is grown on a sheet may meet it quite differently, and its screening of the sheet's gap isn't included.", "A stack has a gap if r²SCAN gives it over 0.3 eV at its one k-point. The others are averaged in, and the mean is unsound if they are the majority.", "By our own rule, a cell is partly crystallised if its cations' strongest Bragg peak is over half a perfect crystal's. Glassy ones have 0.15 to 0.4 of it, and some lie between.", "The hybrid's gaps of these glasses can miss those of real films by about 2 eV either way. Silica's is 9.9 eV against a measured 8.9 (Afanas'ev and Stesmans, 2000).", "The quick quench leaves defects in some films, such as molecules of water, or silicon with under four anions."], "against_photoemission": "This very pair wasn't compared. In the check's TiO₂ on monolayer MoS₂, the barrier for holes is within 0.1 eV of one group's measured value. In the check's TiO₂ on multilayer MoS₂, the barrier for holes is 2.49 eV above one group's measured value. Those two groups' measurements conflict by about 2.5 eV, once the calculated change with thickness is allowed for. This design may miss by another amount.", "this_stack": {"electron_barrier_ev": 0.363, "hole_barrier_ev": 2.807, "r2scan_gap_at_one_k_point_ev": 1.403}, "mean_of_all_stacks": {"electron_barrier_ev": 0.691, "hole_barrier_ev": 2.478, "percent_with_a_gap": 100.0}, "partly_crystallised": false, "strongest_bragg_peak_of_the_cations": 0.259, "closest_pair_across_without_hydrogen": {"atoms": "S–O", "angstrom": 2.96}, "hydrogens_on_no_anion": 0, "oxygens_with_two_or_more_hydrogens": 2, "silicons_with_under_four_anions": 0, "quench_ps": 15.0, "structure_from_learned_potential": {"lattice_angstrom": [[11.0, 0.0, 0.0], [-5.5, 9.526, 0.0], [0.0, 0.0, 24.837]], "sites_fractional": [["Mo", 0.147, 0.6393, 0.0536], ["S", 0.8139, 0.3069, 0.9917], ["S", 0.8143, 0.3069, 0.117], ["Mo", 0.3142, 0.9746, 0.0545], ["S", 0.9799, 0.6405, 0.9917], ["S", 0.9823, 0.6393, 0.1163], ["Mo", 0.1476, 0.141, 0.0547], ["S", 0.8111, 0.8045, 0.9939], ["S", 0.8141, 0.8081, 0.1178], ["Mo", 0.313, 0.4731, 0.0551], ["S", 0.9805, 0.14, 0.9921], ["S", 0.9814, 0.1419, 0.1171], ["Mo", 0.4801, 0.8067, 0.0549], ["S", 0.1478, 0.4729, 0.9916], ["S", 0.1462, 0.4738, 0.117], ["Mo", 0.4805, 0.3072, 0.0548], ["S", 0.1467, 0.9739, 0.9921], ["S", 0.1476, 0.9746, 0.1172], ["Mo", 0.6455, 0.639, 0.056], ["S", 0.3143, 0.3076, 0.9923], ["S", 0.3139, 0.3072, 0.1174], ["Mo", 0.8137, 0.974, 0.055], ["S", 0.4796, 0.6395, 0.9931], ["S", 0.4789, 0.6402, 0.1181], ["Mo", 0.6474, 0.1409, 0.0544], ["S", 0.3149, 0.8086, 0.9918], ["S", 0.3113, 0.8057, 0.1164], ["Mo", 0.8138, 0.4729, 0.0545], ["S", 0.4808, 0.1412, 0.9919], ["S", 0.4811, 0.1414, 0.1171], ["Mo", 0.9805, 0.8066, 0.055], ["S", 0.6465, 0.4742, 0.9924], ["S", 0.6476, 0.4727, 0.1179], ["Mo", 0.9807, 0.3072, 0.0543], ["S", 0.6467, 0.9731, 0.9923], ["S", 0.6469, 0.9749, 0.1173], ["Ti", 0.6168, 0.9178, 0.4309], ["Ti", 0.5744, 0.4489, 0.3441], ["Ti", 0.4361, 0.1217, 0.7796], ["Ti", 0.9083, 0.1855, 0.5098], ["O", 0.6025, 0.8518, 0.297], ["O", 0.6633, 0.1413, 0.2689], ["O", 0.3251, 0.7179, 0.8696], ["O", 0.8806, 0.6866, 0.2188], ["Ti", 0.0659, 0.6787, 0.6127], ["Si", 0.6101, 0.8226, 0.7255], ["Si", 0.1445, 0.8851, 0.7138], ["O", 0.918, 0.3233, 0.4539], ["O", 0.8599, 0.2434, 0.7736], ["Ti", 0.9591, 0.309, 0.7133], ["O", 0.1636, 0.7725, 0.392], ["O", 0.7158, 0.6229, 0.5075], ["O", 0.1082, 0.1412, 0.364], ["Ti", 0.4705, 0.1212, 0.6582], ["Ti", 0.2556, 0.2546, 0.52], ["O", 0.1094, 0.3614, 0.6483], ["O", 0.6129, 0.3309, 0.3079], ["O", 0.6091, 0.9644, 0.7453], ["O", 0.3487, 0.6238, 0.5756], ["Ti", 0.0478, 0.5116, 0.4407], ["O", 0.3872, 0.3417, 0.3546], ["O", 0.5832, 0.7321, 0.7806], ["O", 0.3312, 0.001, 0.4692], ["O", 0.3119, 0.461, 0.8241], ["O", 0.9604, 0.0865, 0.4673], ["O", 0.0356, 0.8209, 0.3092], ["Ti", 0.2915, 0.9338, 0.5395], ["O", 0.1332, 0.7478, 0.7476], ["O", 0.1226, 0.7726, 0.5518], ["O", 0.6065, 0.8039, 0.4879], ["O", 0.7578, 0.8509, 0.6983], ["Ti", 0.3438, 0.9474, 0.4029], ["O", 0.9075, 0.0693, 0.5698], ["Ti", 0.2288, 0.6731, 0.334], ["O", 0.2697, 0.2362, 0.4484], ["O", 0.8449, 0.5894, 0.3357], ["O", 0.4449, 0.9342, 0.2276], ["O", 0.3112, 0.0053, 0.7107], ["O", 0.3185, 0.9558, 0.819], ["O", 0.7975, 0.2087, 0.5713], ["Ti", 0.9373, 0.6105, 0.2705], ["O", 0.919, 0.8444, 0.4083], ["O", 0.5859, 0.5956, 0.3054], ["O", 0.2161, 0.6798, 0.6581], ["O", 0.0882, 0.487, 0.7357], ["Ti", 0.7402, 0.2134, 0.4122], ["O", 0.3403, 0.4016, 0.7121], ["O", 0.1446, 0.0698, 0.5439], ["Ti", 0.7498, 0.0534, 0.6179], ["O", 0.7961, 0.6941, 0.8132], ["O", 0.6295, 0.5214, 0.4138], ["O", 0.3661, 0.6292, 0.3219], ["O", 0.9023, 0.8418, 0.5851], ["O", 0.8891, 0.8841, 0.8856], ["Si", 0.2693, 0.2005, 0.3846], ["O", 0.6545, 0.3043, 0.4312], ["O", 0.2776, 0.3529, 0.5903], ["O", 0.5875, 0.7381, 0.3906], ["O", 0.9231, 0.5841, 0.4376], ["O", 0.4092, 0.8574, 0.5441], ["O", 0.6904, 0.977, 0.8595], ["O", 0.5607, 0.0103, 0.6365], ["Ti", 0.379, 0.7007, 0.4996], ["Ti", 0.9295, 0.003, 0.7251], ["Ti", 0.7425, 0.4765, 0.4682], ["O", 0.5647, 0.0425, 0.3803], ["O", 0.4843, 0.7436, 0.6818], ["O", 0.192, 0.5994, 0.4876], ["O", 0.1033, 0.3204, 0.5242], ["Ti", 0.7035, 0.0851, 0.8004], ["Ti", 0.7592, 0.6601, 0.5813], ["O", 0.586, 0.5229, 0.6061], ["Ti", 0.5871, 0.6386, 0.4567], ["O", 0.4399, 0.306, 0.537], ["O", 0.5874, 0.1519, 0.8195], ["O", 0.1182, 0.5153, 0.3775], ["Ti", 0.2197, 0.2743, 0.6608], ["O", 0.1219, 0.6422, 0.2763], ["O", 0.0913, 0.2151, 0.7355], ["Ti", 0.266, 0.3227, 0.7747], ["O", 0.5687, 0.6966, 0.8772], ["Si", 0.5006, 0.352, 0.5985], ["O", 0.8516, 0.3545, 0.6685], ["Si", 0.0128, 0.0095, 0.587], ["O", 0.6104, 0.2924, 0.611], ["Si", 0.1984, 0.648, 0.7229], ["Si", 0.5341, 0.6999, 0.3277], ["O", 0.3551, 0.2279, 0.7934], ["Ti", 0.7297, 0.8377, 0.8449], ["Ti", 0.4721, 0.8042, 0.615], ["Ti", 0.5443, 0.9775, 0.3037], ["O", 0.0478, 0.935, 0.7435], ["O", 0.0594, 0.7295, 0.8576], ["O", 0.3062, 0.0767, 0.372], ["Ti", 0.9456, 0.0227, 0.4001], ["O", 0.6467, 0.8594, 0.5957], ["O", 0.7765, 0.4193, 0.5268], ["O", 0.4158, 0.8203, 0.4357], ["O", 0.0787, 0.0766, 0.6456], ["O", 0.7827, 0.0128, 0.3834], ["O", 0.4126, 0.5478, 0.478], ["O", 0.7117, 0.0814, 0.4718], ["O", 0.8501, 0.9896, 0.7871], ["O", 0.3425, 0.0241, 0.5992], ["O", 0.8591, 0.1144, 0.6766], ["O", 0.8179, 0.2938, 0.3477], ["O", 0.359, 0.8731, 0.3248], ["O", 0.0236, 0.4919, 0.5844], ["Si", 0.7395, 0.3001, 0.293], ["Ti", 0.8136, 0.3764, 0.6005], ["Ti", 0.4206, 0.6504, 0.8312], ["O", 0.8465, 0.4227, 0.2528], ["O", 0.3181, 0.6995, 0.7697], ["Ti", 0.9754, 0.7335, 0.379], ["O", 0.3899, 0.2536, 0.6455], ["O", 0.554, 0.1997, 0.7195], ["O", 0.8598, 0.5843, 0.6095], ["O", 0.0766, 0.8162, 0.6566], ["Ti", 0.1735, 0.4539, 0.5833], ["Ti", 0.2293, 0.7751, 0.8251], ["H", 0.3654, 0.8436, 0.219], ["H", 0.5071, 0.9654, 0.1966], ["H", 0.1331, 0.8919, 0.3052], ["H", 0.8954, 0.7792, 0.2258], ["H", 0.7557, 0.6389, 0.7813], ["H", 0.8862, 0.7009, 0.8209], ["H", 0.9382, 0.9791, 0.8988], ["H", 0.0436, 0.8008, 0.8735]]}, "structure_after_r2scan": {"lattice_angstrom": [[11.0, 0.0, 0.0], [-5.5, 9.526, 0.0], [0.0, 0.0, 24.837]], "sites_fractional": [["Mo", 0.075, 0.5754, 0.0504], ["S", 0.742, 0.2422, 0.9869], ["S", 0.7417, 0.2427, 0.113], ["Mo", 0.2427, 0.9094, 0.0509], ["S", 0.9089, 0.5761, 0.9872], ["S", 0.9076, 0.5734, 0.1127], ["Mo", 0.0757, 0.0758, 0.0505], ["S", 0.7411, 0.7403, 0.9886], ["S", 0.742, 0.7421, 0.1139], ["Mo", 0.2415, 0.4089, 0.0507], ["S", 0.9086, 0.0761, 0.988], ["S", 0.9089, 0.0759, 0.1133], ["Mo", 0.408, 0.7418, 0.0507], ["S", 0.0754, 0.4093, 0.9874], ["S", 0.0746, 0.4087, 0.1135], ["Mo", 0.4087, 0.2425, 0.0502], ["S", 0.0762, 0.9082, 0.9882], ["S", 0.0756, 0.9094, 0.1135], ["Mo", 0.5747, 0.5754, 0.051], ["S", 0.2417, 0.2426, 0.9875], ["S", 0.2423, 0.2423, 0.1133], ["Mo", 0.7422, 0.9083, 0.0505], ["S", 0.408, 0.5753, 0.9879], ["S", 0.4078, 0.5753, 0.1138], ["Mo", 0.5755, 0.0761, 0.05], ["S", 0.2418, 0.7426, 0.9881], ["S", 0.2415, 0.742, 0.1138], ["Mo", 0.7417, 0.4086, 0.0498], ["S", 0.4084, 0.0755, 0.9872], ["S", 0.4097, 0.0771, 0.1131], ["Mo", 0.9084, 0.7416, 0.0509], ["S", 0.5748, 0.4098, 0.9873], ["S", 0.5755, 0.4084, 0.1132], ["Mo", 0.9085, 0.2427, 0.0504], ["S", 0.5747, 0.9078, 0.9875], ["S", 0.5756, 0.9096, 0.1128], ["Ti", 0.6378, 0.9369, 0.4307], ["Ti", 0.5917, 0.4679, 0.3453], ["Ti", 0.4543, 0.1369, 0.781], ["Ti", 0.9283, 0.2033, 0.5102], ["O", 0.6268, 0.8736, 0.2988], ["O", 0.6807, 0.1613, 0.2697], ["O", 0.3463, 0.7373, 0.8698], ["O", 0.9204, 0.7148, 0.2165], ["Ti", 0.0871, 0.6981, 0.6132], ["Si", 0.627, 0.8366, 0.7274], ["Si", 0.1646, 0.9042, 0.7145], ["O", 0.9402, 0.3407, 0.4547], ["O", 0.8775, 0.2569, 0.7758], ["Ti", 0.9758, 0.3186, 0.7157], ["O", 0.1877, 0.7986, 0.3927], ["O", 0.7383, 0.6438, 0.5079], ["O", 0.1285, 0.1589, 0.3647], ["Ti", 0.4899, 0.1446, 0.6596], ["Ti", 0.2738, 0.2747, 0.5209], ["O", 0.1297, 0.3787, 0.6496], ["O", 0.6347, 0.352, 0.3103], ["O", 0.6276, 0.9796, 0.747], ["O", 0.3713, 0.6479, 0.5766], ["Ti", 0.0675, 0.5299, 0.443], ["O", 0.4048, 0.3646, 0.3559], ["O", 0.5956, 0.7445, 0.7822], ["O", 0.3551, 0.023, 0.4705], ["O", 0.3204, 0.4701, 0.8264], ["O", 0.9814, 0.1031, 0.4686], ["O", 0.0585, 0.8442, 0.3095], ["Ti", 0.3122, 0.9546, 0.5405], ["O", 0.1522, 0.7662, 0.7477], ["O", 0.1438, 0.7914, 0.5518], ["O", 0.6252, 0.8232, 0.4891], ["O", 0.7754, 0.8617, 0.702], ["Ti", 0.3693, 0.9717, 0.4038], ["O", 0.9296, 0.0921, 0.5719], ["Ti", 0.2511, 0.6951, 0.3359], ["O", 0.2888, 0.2552, 0.4494], ["O", 0.873, 0.6113, 0.3361], ["O", 0.4577, 0.9319, 0.2273], ["O", 0.3312, 0.0247, 0.7116], ["O", 0.3365, 0.9691, 0.8185], ["O", 0.8151, 0.228, 0.5689], ["Ti", 0.9632, 0.6327, 0.2703], ["O", 0.9374, 0.8608, 0.41], ["O", 0.6091, 0.6168, 0.3064], ["O", 0.2336, 0.6951, 0.659], ["O", 0.0927, 0.5025, 0.7349], ["Ti", 0.7612, 0.2327, 0.4126], ["O", 0.3559, 0.4148, 0.7157], ["O", 0.164, 0.0899, 0.5452], ["Ti", 0.7711, 0.0812, 0.6196], ["O", 0.8165, 0.7119, 0.8136], ["O", 0.6501, 0.5419, 0.4146], ["O", 0.3883, 0.651, 0.3236], ["O", 0.9223, 0.8608, 0.5862], ["O", 0.8959, 0.892, 0.8908], ["Si", 0.2894, 0.221, 0.3855], ["O", 0.6776, 0.3258, 0.4315], ["O", 0.3023, 0.3772, 0.592], ["O", 0.6075, 0.7573, 0.3919], ["O", 0.9464, 0.6053, 0.4384], ["O", 0.4317, 0.8803, 0.5451], ["O", 0.7004, 0.9846, 0.8612], ["O", 0.5807, 0.033, 0.6387], ["Ti", 0.4009, 0.7221, 0.5008], ["Ti", 0.9444, 0.0154, 0.7285], ["Ti", 0.7655, 0.4987, 0.4681], ["O", 0.5875, 0.062, 0.3809], ["O", 0.5043, 0.7628, 0.682], ["O", 0.2128, 0.6181, 0.4892], ["O", 0.1255, 0.3401, 0.5258], ["Ti", 0.7206, 0.0971, 0.8033], ["Ti", 0.7832, 0.677, 0.5817], ["O", 0.6085, 0.5454, 0.6064], ["Ti", 0.6078, 0.6585, 0.4586], ["O", 0.4593, 0.3265, 0.5376], ["O", 0.6056, 0.166, 0.8207], ["O", 0.1378, 0.5391, 0.3793], ["Ti", 0.2384, 0.2926, 0.6624], ["O", 0.1472, 0.6644, 0.2775], ["O", 0.1061, 0.2306, 0.7373], ["Ti", 0.2798, 0.3335, 0.7778], ["O", 0.5809, 0.7026, 0.8787], ["Si", 0.5195, 0.3738, 0.599], ["O", 0.8603, 0.3494, 0.6671], ["Si", 0.0325, 0.0294, 0.5885], ["O", 0.6299, 0.3145, 0.6117], ["Si", 0.2112, 0.6616, 0.7235], ["Si", 0.5564, 0.7205, 0.3287], ["O", 0.3689, 0.2385, 0.7963], ["Ti", 0.7424, 0.8462, 0.8477], ["Ti", 0.4961, 0.8309, 0.6164], ["Ti", 0.5628, 0.9952, 0.3022], ["O", 0.0686, 0.9533, 0.745], ["O", 0.074, 0.7376, 0.8568], ["O", 0.3324, 0.1017, 0.373], ["Ti", 0.9666, 0.0399, 0.4011], ["O", 0.672, 0.8902, 0.5974], ["O", 0.8014, 0.4452, 0.5274], ["O", 0.4359, 0.8407, 0.4366], ["O", 0.101, 0.0961, 0.647], ["O", 0.8044, 0.0301, 0.3844], ["O", 0.4327, 0.5676, 0.4794], ["O", 0.7345, 0.1004, 0.4719], ["O", 0.8672, 0.0039, 0.7908], ["O", 0.3623, 0.0449, 0.6002], ["O", 0.8789, 0.1248, 0.679], ["O", 0.839, 0.3113, 0.348], ["O", 0.3804, 0.8957, 0.3263], ["O", 0.0427, 0.5092, 0.5863], ["Si", 0.7603, 0.3207, 0.2938], ["Ti", 0.8337, 0.3947, 0.6014], ["Ti", 0.4348, 0.6607, 0.833], ["O", 0.8676, 0.4437, 0.2539], ["O", 0.3291, 0.706, 0.7703], ["Ti", 0.0003, 0.7557, 0.3792], ["O", 0.4104, 0.2754, 0.6467], ["O", 0.5728, 0.221, 0.7211], ["O", 0.8813, 0.6012, 0.6127], ["O", 0.0993, 0.8376, 0.6566], ["Ti", 0.197, 0.4751, 0.585], ["Ti", 0.2459, 0.7881, 0.8255], ["H", 0.3661, 0.8479, 0.2251], ["H", 0.5083, 0.9372, 0.194], ["H", 0.1561, 0.9149, 0.3051], ["H", 0.9326, 0.8072, 0.2216], ["H", 0.782, 0.659, 0.7806], ["H", 0.9064, 0.7189, 0.823], ["H", 0.949, 0.9897, 0.9011], ["H", 0.0622, 0.7977, 0.8822]]}, "definitions": "The barrier for holes is the channel's valence edge less the insulator's, and that for electrons is the insulator's conduction edge less the channel's. By our own rule, the glass's valence edge passes over one filled level for every 20 anions, which in oxides usually puts it 0.2 to 0.7 eV under the highest, and with nitrogen can put it further. Its conduction edge passes over up to as many empty levels that are spread over fewer than ten atoms.", "run_times": ["r²SCAN and HSE06 on the channel in our DFT code, 2 runs (3 to 12 atoms): 8 to 30 s each on 16 vCPUs (AMD EPYC, Intel Xeon).", "melt, quench and vibrations of the glass with PET-MAD, 6 runs (105 atoms): 2,420 to 3,205 s each on 4 vCPUs (AMD EPYC).", "r²SCAN relaxation of the glass in our DFT code, 6 runs (105 atoms): 201 to 1,240 s each on 16 vCPUs (AMD EPYC, Intel Xeon).", "levels of the glass in our DFT code, once with HSE06 and twice with dielectric-dependent PBE0, 6 runs (105 atoms): 332 to 901 s each on 16 vCPUs (AMD EPYC, Intel Xeon).", "melt and quench of the film with PET-MAD, 16 runs (132 atoms): 990 to 1,675 s each on 4 vCPUs (AMD EPYC, Intel Xeon).", "relaxation of the sheet on the film with PET-MAD and D3, 16 runs (168 atoms): 290 to 605 s each on 4 vCPUs (AMD EPYC, Intel Xeon).", "r²SCAN+rVV10 relaxation of the stack in our DFT code, 16 runs (168 atoms): 79 to 251 s each on 16 vCPUs (AMD EPYC, Intel Xeon)."]}